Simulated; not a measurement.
{"material": "amorphous Si₅₃Mg₂₈K₁₃Zn₆ oxide", "family": "silicate glasses and oxynitrides", "design": {"base": "Si", "second": "Zn", "second_percent": 6, "third": "K", "third_percent": 13, "fourth": "Mg", "fourth_percent": 28, "nitrogen": 0}, "nominal_atomic_percent": {"K": 5.27, "Mg": 11.36, "O": 59.43, "Si": 21.5, "Zn": 2.43}, "method": "One cell of this glass, which learned potentials quenched from the melt and DFT then relaxed. One cell's values scatter about the glass's. Springs kept the hot anions from pairing. So fast a quench leaves more disorder than a real glass has, and the composition may really crystallise or unmix. VASP then calculated the cells in r²SCAN+rVV10 at one k-point, without spin. A cell counts as relaxed if no force is over 0.15 eV/Å. A learned potential proposes how the ions follow a strain or a field, and directions in which it slides are pinned. That can leave one cell's modulus a fifth too high. The moduli are Voigt's averages, an upper bound. Neighbours are counted within 1.32 times the cation's usual distance to its three nearest anions, and their means are over the cations. The mean bond length averages each kind of bond's median. The formation energy is from the elements' crystals and molecules, whose runs had their own cutoff and k-meshes, with no correction. The electrons' responses are plain r²SCAN's. The spectrum is of independent electrons on a finer mesh, with the empty bands raised by HSE06's shift. Tauc's line is fitted where α is 30,000 to 200,000 per cm, and no gap is given where it ends well below the cells' lowest transitions. The index is at 633 nm, from ε∞ in a finite field, with that spectrum's dispersion.", "check_against_measurements": {"summary": "Against measurements on dense films and bulk glasses of oxides and oxynitrides, this method's mean error, and its root-mean-square error in a change, were: density 1% low and 5% (45 cases); Young's modulus 18% low and 21% (29 cases); index 1% high and 3% (34 cases); dielectric constant κ 3% low and 37% (76 cases); Tauc gap 13% low and 23% (31 cases, and 1 with no value). Over amorphous materials of all sorts, they were 1% high and 2% for 50 bond lengths, and 1% high and 13% for 53 coordination numbers. No formation energy or thermal conductivity was compared.", "properties": {"density": {"bar": "met", "least_change_taken_as_resolved": "12%"}, "Young's modulus": {"bar": "missed, with an error in a change of 21% (23% among films), against a bar of 11% and 64% for predicting no change", "least_change_taken_as_resolved": "26%"}, "refractive index": {"bar": "missed, with an error in a change of 4.1% among films, against a bar of 3.5% and 19% for predicting no change", "least_change_taken_as_resolved": "7%"}, "dielectric constant κ": {"bar": "missed, with an error in a change of 37% (45% among films), against a bar of 15% and 90% for predicting no change", "least_change_taken_as_resolved": "45%"}, "Tauc gap": {"bar": "missed, with an error in a change of 23%, against a bar of 9% and 39% for predicting no change", "least_change_taken_as_resolved": "26%"}, "mean bond length": {"bar": "missed, with an error in a change of 2.7% among films, against a bar of 2% and 22% for predicting no change", "least_change_taken_as_resolved": "4%"}, "mean coordination number": {"bar": "missed, with an error in a change of 13% (15% among films), against a bar of 10% and 69% for predicting no change", "least_change_taken_as_resolved": "17%"}}}, "atoms_in_the_cell": {"K": 6, "Mg": 11, "O": 59, "Si": 21, "Zn": 3}, "density_g_per_cm3": 2.505, "youngs_modulus_gpa": 44.764, "mean_coordination": 4.366, "mean_bond_length_angstrom": 1.99, "formation_energy_ev_per_atom": -2.833, "static_dielectric_constant": 7.801, "refractive_index": 1.515, "tauc_gap_ev": 5.261, "bulk_modulus_gpa": 38.478, "shear_modulus_gpa": 17.137, "electronic_dielectric_constant": 2.265, "hse06_gap_between_levels_at_gamma_ev": 5.258, "failures": [], "structure_from_the_learned_potential": {"cubic_cell_side_angstrom": 11.464, "positions_angstrom": {"K": [[11.349, 3.321, 4.058], [7.842, 10.169, 2.496], [6.441, 5.739, 2.818], [4.551, 3.777, 6.044], [10.358, 7.886, 5.248], [0.291, 11.283, 10.467]], "Mg": [[8.631, 10.718, 9.674], [7.083, 6.752, 7.032], [5.73, 11.178, 9.584], [2.289, 2.917, 9.186], [5.377, 11.118, 6.266], [1.83, 8.524, 10.581], [4.422, 9.62, 3.563], [5.53, 1.3, 3.75], [0.52, 5.497, 10.49], [6.277, 5.121, 9.264], [1.598, 9.572, 5.466]], "O": [[1.081, 2.297, 10.533], [2.139, 8.257, 1.008], [10.1, 10.85, 8.476], [9.123, 11.225, 0.065], [4.077, 7.487, 4.377], [3.012, 7.32, 9.506], [11.435, 5.957, 6.977], [6.92, 9.675, 9.483], [3.31, 1.784, 3.273], [1.614, 1.378, 5.225], [2.585, 5.447, 5.354], [2.693, 9.483, 7.097], [8.796, 2.43, 11.143], [6.632, 8.021, 0.051], [1.479, 7.829, 4.669], [2.757, 10.664, 4.19], [6.537, 2.878, 3.308], [11.383, 10.243, 6.118], [7.721, 2.321, 6.782], [8.859, 2.137, 4.439], [7.312, 0.912, 9.501], [5.055, 7.343, 6.911], [2.51, 6.192, 2.759], [10.793, 1.624, 0.999], [5.126, 0.599, 11.292], [5.103, 11.285, 2.452], [1.767, 3.051, 7.26], [4.555, 9.652, 0.399], [8.347, 1.366, 2.034], [9.283, 6.411, 0.311], [10.127, 5.879, 9.347], [11.183, 1.31, 7.003], [5.778, 8.641, 2.488], [4.284, 1.028, 5.385], [3.986, 2.717, 0.886], [9.418, 4.318, 7.281], [7.703, 3.585, 9.124], [8.89, 3.972, 2.562], [6.737, 7.124, 5.074], [2.127, 0.559, 7.773], [1.467, 2.644, 1.7], [5.361, 9.478, 5.281], [0.047, 7.521, 10.609], [6.8, 0.523, 5.091], [4.552, 10.988, 8.087], [9.09, 0.076, 6.137], [1.966, 4.923, 9.195], [4.54, 5.096, 9.911], [8.99, 6.93, 7.151], [8.933, 8.341, 10.107], [2.436, 10.148, 9.643], [6.885, 6.941, 9.103], [2.382, 5.782, 0.057], [6.24, 2.916, 11.017], [4.431, 6.968, 1.025], [2.897, 0.345, 1.112], [6.726, 4.792, 7.244], [11.267, 4.218, 0.355], [4.029, 2.279, 9.619]], "Si": [[9.253, 1.209, 0.685], [2.798, 6.855, 1.293], [2.578, 6.726, 4.346], [8.099, 2.659, 3.057], [4.764, 2.238, 10.999], [8.133, 1.246, 5.614], [7.93, 3.751, 7.485], [2.872, 1.879, 1.712], [7.269, 8.193, 10.013], [10.479, 11.244, 6.978], [1.288, 1.573, 6.823], [5.352, 8.314, 1.004], [9.948, 7.119, 10.494], [0.409, 2.724, 0.43], [3.135, 5.77, 10.004], [2.943, 10.658, 8.217], [4.409, 11.15, 1.002], [10.004, 5.833, 7.67], [5.356, 7.856, 5.384], [7.512, 2.345, 10.161], [2.948, 0.757, 4.536]], "Zn": [[3.601, 7.967, 7.849], [1.537, 4.983, 6.915], [9.525, 4.728, 0.995]]}}, "structure_relaxed_by_dft": {"cubic_cell_side_angstrom": 11.395, "positions_angstrom": {"K": [[11.281, 3.4, 4.085], [7.685, 10.15, 3.092], [6.375, 5.685, 2.777], [4.53, 3.712, 6.055], [10.225, 7.859, 5.086], [0.285, 11.172, 10.44]], "Mg": [[8.581, 10.618, 9.624], [7.039, 6.71, 6.972], [5.692, 11.135, 9.505], [2.284, 2.869, 9.118], [5.336, 11.067, 6.215], [1.857, 8.477, 10.559], [4.338, 9.546, 3.519], [5.448, 1.335, 3.717], [0.506, 5.467, 10.4], [6.265, 5.064, 9.218], [1.564, 9.475, 5.417]], "O": [[1.104, 2.244, 10.478], [2.122, 8.181, 1.066], [10.05, 10.742, 8.428], [9.076, 11.129, 0.06], [4.032, 7.47, 4.343], [3.052, 7.278, 9.494], [0.002, 5.993, 6.876], [6.847, 9.613, 9.389], [3.299, 1.783, 3.242], [1.557, 1.383, 5.17], [2.614, 5.407, 5.373], [2.654, 9.411, 7.05], [8.765, 2.413, 11.123], [6.596, 7.951, 0.033], [1.432, 7.742, 4.603], [2.703, 10.59, 4.153], [6.488, 2.893, 3.305], [11.288, 10.165, 6.034], [7.697, 2.29, 6.783], [8.82, 2.143, 4.439], [7.291, 0.914, 9.432], [5.041, 7.312, 6.855], [2.522, 6.071, 2.763], [10.744, 1.583, 1.028], [5.131, 0.614, 11.229], [5.055, 11.219, 2.452], [1.714, 3.033, 7.22], [4.516, 9.585, 0.39], [8.283, 1.33, 2.063], [9.229, 6.363, 0.265], [10.095, 5.879, 9.242], [11.053, 1.294, 6.941], [5.745, 8.582, 2.483], [4.22, 1.027, 5.366], [3.968, 2.739, 0.848], [9.395, 4.333, 7.163], [7.764, 3.59, 9.079], [8.854, 3.95, 2.544], [6.718, 7.087, 5.005], [2.066, 0.546, 7.723], [1.46, 2.681, 1.698], [5.356, 9.445, 5.205], [0.071, 7.503, 10.538], [6.736, 0.557, 5.038], [4.516, 10.933, 8.014], [8.981, 0.013, 6.092], [1.967, 4.9, 9.111], [4.528, 5.008, 9.872], [8.936, 6.946, 7.069], [8.882, 8.323, 10.015], [2.454, 10.086, 9.606], [6.852, 6.878, 9.031], [2.358, 5.714, 0.063], [6.228, 2.943, 10.917], [4.414, 6.901, 1.011], [2.876, 0.366, 1.076], [6.692, 4.752, 7.204], [11.175, 4.177, 0.297], [4.039, 2.232, 9.508]], "Si": [[9.199, 1.161, 0.721], [2.788, 6.769, 1.31], [2.562, 6.654, 4.332], [8.051, 2.651, 3.055], [4.759, 2.245, 10.904], [8.08, 1.241, 5.592], [7.926, 3.741, 7.432], [2.856, 1.9, 1.681], [7.22, 8.142, 9.932], [10.386, 11.142, 6.923], [1.23, 1.563, 6.77], [5.332, 8.257, 0.994], [9.9, 7.106, 10.402], [0.401, 2.695, 0.428], [3.138, 5.719, 9.959], [2.911, 10.595, 8.161], [4.39, 11.088, 0.988], [9.966, 5.855, 7.569], [5.337, 7.822, 5.324], [7.516, 2.342, 10.097], [2.897, 0.755, 4.499]], "Zn": [[3.596, 7.929, 7.82], [1.555, 4.992, 6.947], [9.424, 4.657, 0.931]]}}, "run_times": ["melt and quench on the learned potential PET-MAD-S 1.6 (with VASP's single points, to correct its pressure), 6 runs (99 to 101 atoms): 7,254 to 8,205 s each on 4 vCPUs (AMD EPYC).", "r²SCAN+rVV10 relaxation in VASP, 6 runs (99 to 101 atoms): 400 to 2,045 s each on 16 vCPUs (AMD EPYC, Intel Xeon).", "r²SCAN response to a field in VASP, 4 runs (99 to 101 atoms): 1,188 to 1,628 s each on 16 vCPUs (AMD EPYC).", "r²SCAN+rVV10 force constants in VASP, 4 runs (99 to 101 atoms): 647 to 1,014 s each on 16 vCPUs (AMD EPYC).", "r²SCAN+rVV10 elastic constants in VASP, 6 runs (99 to 101 atoms): 1,446 to 2,156 s each on 16 vCPUs (AMD EPYC, Intel Xeon).", "HSE06 levels in VASP, 4 runs (99 to 101 atoms): 175 to 225 s each on 16 vCPUs (AMD EPYC).", "r²SCAN optical spectrum in VASP, 4 runs (99 to 101 atoms): 608 to 1,052 s each on 16 vCPUs (AMD EPYC)."]}